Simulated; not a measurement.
{"formula": "Hf2ZrAu4Sn4", "space_group": "I-42m", "property": "orbital make-up of the electronic states", "method": {"name": "r²SCAN, with Löwdin's projections of the states", "program": "our DFT code", "known_error": "In our tests on 61 crystals, our DFT code and VASP agreed within 0.05 eV on a centre and 1 point on a share nine times in ten, but another choice of orbitals often changes a share by 10 to 60% of itself, and typically moves a centre by 0.1 eV, or by 0.3 for an early metal's d and 0.7 for a metal's p."}, "notes": ["Our DFT code projects the states on free atoms' orbitals, made orthogonal by Löwdin's method, and our own script averages over energy, so counts and shares are approximate.", "A shell's centre is the mean energy of the middle 80% of its filled states, over all its element's atoms, and its marks are the means around their 10% and 90% points. Its count includes its share of the bonds, so a formally empty shell has one too.", "Energies are from the valence-band top, and states are counted down to −12 eV, or −17 for Hf 5d, Zr 4d, Sn 5s and Sn 5p. A shell may have gaps between its marks, so its centre is a mean and needn't be a level. Weight in a distant band can pull a mark far out, and the centre too.", "The shares of the highest filled and the lowest empty state are means over any states that are degenerate with them. Those within 0.3 eV can differ, since a flatter band nearby can outweigh that state.", "The rest of the states lies in shells that aren't named, such as most elements' outer s, or in no orbital, as between the atoms. Most metals' empty p shells aren't projected on, so their neighbours' counts and shares take in part of that weight.", "These states are calculated without spin–orbit coupling, which would split Au 5d, Hf 5d and Sn 5p.", "The remaining notes are on the crystal's structure and ground state.", "In an intermetallic compound, boride, carbide or silicide of a transition metal, the gap in r²SCAN can be too wide as well as too narrow."], "structure": {"cell": {"a": 6.439, "c": 12.78}, "sites": [["Hf", "4d", 0, 0.5, 0.25], ["Zr", "2a", 0, 0, 0], ["Au", "8i", 0.2393, 0.2393, 0.129], ["Sn", "4c", 0, 0.5, 0], ["Sn", "4e", 0, 0, 0.2655]], "relaxed_in": "r²SCAN", "starting_structure": "a calculated one from the Open Quantum Materials Database"}, "values": {"filled_shells": {"Hf 5d": {"electrons_per_atom": 3.0, "centre_eV": -2.73, "lower_mark_eV": -6.8, "upper_mark_eV": -0.5}, "Zr 4d": {"electrons_per_atom": 3.1, "centre_eV": -2.42, "lower_mark_eV": -6.5, "upper_mark_eV": -0.5}, "Au 5d": {"electrons_per_atom": 9.4, "centre_eV": -5.69, "lower_mark_eV": -6.5, "upper_mark_eV": -4.6}, "Sn 5s": {"electrons_per_atom": 1.5, "centre_eV": -7.61, "lower_mark_eV": -9.4, "upper_mark_eV": -3.4}, "Sn 5p": {"electrons_per_atom": 3.1, "centre_eV": -2.77, "lower_mark_eV": -6.3, "upper_mark_eV": -0.8}}, "shares_within_0.3_eV_of_the_valence_band_top_percent": {"Hf 5d": 45, "Sn 5p": 36, "Zr 4d": 4, "Au 5d": 2, "Sn 5s": 1, "the rest": 11}, "shares_within_0.3_eV_of_the_conduction_band_bottom_percent": {"Hf 5d": 33, "Sn 5p": 26, "Zr 4d": 22, "Au 5d": 13, "Sn 5s": 1, "the rest": 5}, "shares_of_the_highest_filled_state_percent": {"Hf 5d": 51, "Sn 5p": 35, "Au 5d": 2, "Zr 4d": 1, "the rest": 11}, "shares_of_the_lowest_empty_state_percent": {"Hf 5d": 46, "Sn 5p": 33, "Au 5d": 14, "Zr 4d": 4, "the rest": 4}}, "ground_state": {"method": "r²SCAN", "program": "our DFT code", "energy_above_hull_meV_per_atom": 2, "magnetic_order": "none"}, "run_times": {"this_property": ["Our DFT code, r²SCAN single point with density of states (11 atoms, 5×5×5 k-mesh, 10×10×10 k-mesh for the density of states): 34 s on 16 vCPUs (AMD EPYC)."]}}